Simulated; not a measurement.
{"formula": "La2ScAlS6", "space_group": "P2_1/c", "property": "electric field gradients and quadrupole couplings", "method": {"name": "r²SCAN", "program": "dft", "known_error": "In our tests on 74 crystals, 83 quadrupole couplings of various elements lay typically 10% from the measured ones, and within 25% four times in five, though small ones can be far off."}, "notes": ["The gradients are for atoms at rest. Vzz is the tensor's principal value of largest size. A coupling is the size of eQVzz/h, for the isotope's tabulated quadrupole moment Q (Stone, IAEA, INDC(NDS)-0833, 2021). A site's number counts its element's sites in the structure's order.", "The remaining notes are on the crystal's structure and ground state.", "The gap in r²SCAN is typically 20 to 30% too narrow, by our tests."], "caution": "Some of these results are doubtful; see the notes after them.", "values": {"sites": {"La": {"Vzz_1e21_V_per_m2": -7.37, "asymmetry": 0.16, "isotope": "139La", "quadrupole_coupling_size_MHz": 36.7, "highest_NQR_line_MHz": 7.84}, "Sc": {"Vzz_1e21_V_per_m2": 1.76, "asymmetry": 0.3, "isotope": "45Sc", "quadrupole_coupling_size_MHz": 9.36, "highest_NQR_line_MHz": 1.99}, "Al": {"Vzz_1e21_V_per_m2": 1.17, "asymmetry": 0.29, "Vzz_axis": "towards a neighbouring S", "isotope": "27Al", "quadrupole_coupling_size_MHz": 4.15, "highest_NQR_line_MHz": 1.22}, "S1": {"Vzz_1e21_V_per_m2": 4.05, "asymmetry": 0.57, "isotope": "33S", "quadrupole_coupling_size_MHz": 6.8, "highest_NQR_line_MHz": 3.58}, "S2": {"Vzz_1e21_V_per_m2": 3.85, "asymmetry": 0.76, "isotope": "33S", "quadrupole_coupling_size_MHz": 6.47, "highest_NQR_line_MHz": 3.53}, "S3": {"Vzz_1e21_V_per_m2": -3.99, "asymmetry": 0.91, "isotope": "33S", "quadrupole_coupling_size_MHz": 6.7, "highest_NQR_line_MHz": 3.79}}}, "structure": {"cell": {"a": 6.523, "b": 7.056, "c": 11.451, "beta": 124.4}, "sites": [["La", "4e", 0.282, 0.0912, 0.752], ["Sc", "2a", 0, 0, 0], ["Al", "2d", 0.5, 0, 0.5], ["S", "4e", 0.1547, 0.0204, 0.2585], ["S", "4e", 0.2449, 0.6839, 0.0508], ["S", "4e", 0.3709, 0.1977, 0.052]], "relaxed_in": "r²SCAN", "starting_structure": "a calculated one from the Alexandria database"}, "ground_state": {"method": "r²SCAN", "program": "dft", "energy_above_hull_meV_per_atom": 28, "magnetic_order": "none"}, "notes_on_the_results": {"notes": ["By Löwdin's projections, Al's p orbital along the axis of Vzz holds 0.56 electrons, and the two across it 0.58 each on average. These counts move charge from anions to cations, so they compare only between sites with like neighbours, and to about 0.03 electron. In our tests an imbalance of under 0.2 electron followed the gradient poorly.", "Where the asymmetry is near 1, Vzz's sign and axis say little."]}, "run_times": {"this_property": ["r²SCAN single point with electric field gradients (20 atoms, 96 k-points): 15 s on 16 vCPUs (AMD EPYC).", "r²SCAN single point (20 atoms, 96 k-points): 13 s on 16 vCPUs (AMD EPYC).", "Together these used 7.5 vCPU-minutes."]}}